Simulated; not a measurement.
{"fragment": "NbF5", "formula": "NbF5", "covered_by": "Cl*, 12 in the cell, or 7.8 a nm²", "face": "NbSi₂(10-12)", "about": "Part of a network of reactions for the thermal atomic layer deposition of NbSi2 on itself. The slab was cut from the crystal at rev-vdW-DF2's lattice (a = 4.810, c = 6.607 Å), and is 7.6 Å thick, with its lowest 52% of atoms held and Si outermost. In rev-vdW-DF2 it had the lowest surface energy, by only 1 to 3%, of 24 endings of 6 low-index faces that aren't polar, each in its smallest cell, at chemical potentials midway between those of the film's equilibria with its two neighbouring solids. In rev-vdW-DF2's tests of this slab with Cl, CO and an adatom, a finer k-mesh than the energies' moved an energy of adsorption by up to 0.006 eV (0.5%), a wider cell (where the site was the same) by 0.01 eV (1.0%), and more held layers by 0.03 eV (2.5%), where the percentages are of those energies' mean size.", "method": "Plane-wave PAW DFT in our DFT code. rev-vdW-DF2 made the structures and vibrations, from starts that learned potentials proposed, and r²SCAN+rVV10, optB88-vdW and RPBE are single points on those structures. optB88-vdW is close kin to rev-vdW-DF2, so their agreement shows little. RPBE has no dispersion, so it binds large fragments too weakly, to the slab and to each other. A star marks what is adsorbed. Energies are electronic, with no zero-point energy unless they say so. PET-MAD ran with D3 dispersion. The slab is Nb27Si60, with its lowest 45 atoms held, in a cell of 1.53 nm² by 25 Å, with a dipole correction. Its k-mesh is 2×2 shifted for structures and 3×3 shifted for energies, which are extrapolated from a Gaussian smearing of 0.2 eV. Each energy had a search for lower electronic states. rev-vdW-DF2's also tested for a magnet, and the other methods have spin only where it found one. In a bond or a structure the slab's atoms are marked (s) and the layer's (l), and z is from the slab's highest atom under the layer alone. Atoms count as bonded within 1.22 times the sum of their covalent radii plus 0.1 Å, and hollows of different stacking aren't told apart. Wavenumbers are with the slab held still, so by the reduced mass the stretch of a bond to one of its atoms is too low, by up to about half where that atom is much the lighter. The layer is held still too, so the stretch of a heavy atom's bond to one of its light atoms can be several times too low. The layer's copies are spectators, and whatever the equation names is added to them. Every structure has that same count, which stay whole on the slab but are arranged anew, and its energy is taken against the layer alone, as its own search arranged it, which needn't be the lowest way. What is added can squeeze the spectators into the rest of a small cell, which can cost more than on a wide face at this coverage. Only a metal atom that is added, bare or in a complex, may bond to spectators, and not if one of its ligands is their like. Any other bond to one counts as another species, and so as another step. Whether such a layer would form, or last at a process's temperature, isn't tested here.", "the_layer_alone_in_rev-vdW-DF2": {"copies_by_their_bonds": {"Cl to 1 Nb and 1 Si": 6, "Cl to 1 Si": 5, "Cl to 1 Nb": 1}, "it_rebuilds_the_face": "It moves atoms of the slab by up to about 1.1 Å."}, "known_errors": ["Against 9 binding energies of H, O and small molecules on Ru, Rh and Ir, derived from measurements, the mean absolute error was 0.33 eV (29% of the mean size) in rev-vdW-DF2, 0.49 (43%) in r²SCAN+rVV10, 0.33 (29%) in optB88-vdW and 0.29 (25%) in RPBE. In rev-vdW-DF2, all of them were too strong. RPBE's error is mostly that of NH₃ and two alkanes, which it binds too weakly or not at all. In rev-vdW-DF2, 7 differences between them of over 0.2 eV (0.61 on average) were 25% off, and 100% had the right sign. So rev-vdW-DF2 missed our pass mark (0.2 eV and 25%, with differences under 50% off and 85% right in sign). Trends between faces are barely tested. No measured case had a halogen, a precursor or a large ligand, or was on Mo or a compound.", "In all 26 whole reactions that were checked against tabulated enthalpies (of metal halides, carbonyls and RuO₄), all four methods put the way from the gaseous precursor to the film too far uphill, by a mean 1.6 to 1.9 eV a molecule (47% to 57% of the mean size). Their spread doesn't show this error, and how it's shared among the steps is unknown.", "That check is of clean faces. Among spectators only two values were checked, water's binding among O on Ru and CO's barrier to burning among O on Rh (with 0.44 of a layer, against the measured 0.5), and the mean absolute error was 0.18 eV (20% of the mean size) in rev-vdW-DF2, 0.33 (37%) in r²SCAN+rVV10, 0.18 (21%) in optB88-vdW and 0.27 (30%) in RPBE. These are too few for a pass.", "A lower arrangement may exist. A fragment that is no step's reactant has seldom had such a start.", "Of 161 random states and tops on covered faces, a search twice as long from another seed found one lower by over 0.1 eV for 29 (18%), by 1.12 eV at most, and only a higher one for 25. It found one for 1 of the 2 that had none.", "In 14 random cases with no spin in the narrower cells, VASP's r²SCAN+rVV10 gave the saddles' heights over their two ends within 0.008 eV of this program's on average (1.0% of their mean size), and 0.04 eV at worst."], "search": "The learned potential PET-MAD relaxed 112 starts, and then 192 changes to the lowest. The starts brought the free molecule down onto the layer or into a hole in it, or took its poses from the clean face, so a lower form may lie behind a barrier. Some were set aside, as one of the slab's atoms left its site (10 starts); a spectator rose out of contact with the slab (3 starts). Another learned potential relaxed the lowest again. DFT relaxed 5 of the proposed structures.", "reaction": "NbF5(g) → NbF5*", "its_energy_eV": {"covered": {"rev-vdW-DF2": -0.49, "r²SCAN+rVV10": -0.6, "optB88-vdW": -0.64, "RPBE": 0.26, "range": "0.90 eV, 181% of their mean size (0.15 eV without RPBE)", "signs": "differ, but only by RPBE's"}, "clean": {"rev-vdW-DF2": -0.71, "r²SCAN+rVV10": -1.01, "optB88-vdW": -0.78, "RPBE": 0.67}}, "rise_from_the_clean_face_eV": {"rev-vdW-DF2": 0.22, "r²SCAN+rVV10": 0.41, "optB88-vdW": 0.14, "RPBE": -0.41, "range": "0.82 eV, 278% of their mean size (0.27 eV without RPBE)", "signs": "differ, but only by RPBE's"}, "in_rev-vdW-DF2": {"bonded": "it lies clear of the slab; Nb to a spectator's Cl", "bonded_on_the_clean_face": "Nb to 2 Nb and 3 Si; F to 1 Si (×3); F to 1 Nb", "bonds_to_the_slab_Å": "none, and the nearest contact is 3.32 Å", "own_bonds_Å": {"Nb1–F2": 1.85, "Nb1–F3": 1.87, "Nb1–F4": 1.88, "Nb1–F5": 1.9, "Nb1–F6": 1.88}, "bader_charge_e": -0.12, "bader_charges_e": {"Nb1": 2.96, "F2": -0.58, "F3": -0.6, "F4": -0.62, "F5": -0.66, "F6": -0.62}, "work_function_eV": {"the_layer_alone": 5.49, "with_it": 5.81}, "wavenumbers_cm-1": "19 27 30 61 83 85 111 186 200 208 220 225 289 579 653 663 674 698", "to_the_nearest_spectators_Å": ["Nb1–Cl(l) 2.82", "F5–Cl(l) 2.99", "F5–Cl(l) 3.04"], "structure_Å": "Nb1 0.00 0.00 3.81; F2 0.56 1.32 4.97; F3 -0.50 -1.37 4.98; F4 -1.81 0.49 3.64; F5 0.27 0.85 2.14; F6 1.64 -0.87 3.52; Cl(l) -0.83 -2.06 2.07; Cl(l) 1.72 -0.96 0.25; Cl(l) -0.11 3.73 1.23"}, "notes": ["NbF5* is bound differently on the clean face (Nb to 2 Nb and 3 Si; F to 1 Si (×3); F to 1 Nb), so the two faces' values are of unlike states."], "doubts": ["Some of these results are doubtful; see the notes after them."], "notes_on_the_results": {"doubts": ["NbF5*, with the layer, moves an atom of the slab by about 1.1 Å, so it doesn't simply lie on the face as that was cut.", "In NbF5* on the clean face one Nb–F bond is 2.40 Å, against another's 1.89, so that ligand has nearly left."]}, "run_times": ["a search for a fragment's layers with the learned potential PET-MAD (107 atoms): 3,596 s on 16 vCPUs (AMD EPYC).", "anneals by molecular dynamics, and relaxations with a learned potential, and not DFT (99 atoms): 92 s on one shared H100.", "relaxations with a learned potential, and not DFT, 2 runs (99 to 105 atoms): 1 to 3 s each on one shared H100.", "rev-vdW-DF2 relaxation of a slab in our DFT code, 10 runs (99 to 105 atoms): 61 to 259 s each on 16 vCPUs (AMD EPYC, Intel Xeon).", "rev-vdW-DF2 single point on a slab in our DFT code, with a search for lower electronic states, 6 runs (99 to 105 atoms): 21 to 525 s each on 16 vCPUs (AMD EPYC, Intel Xeon).", "a search for a fragment's poses with the learned potential PET-MAD (93 atoms): 901 s on 16 vCPUs (AMD EPYC).", "a search for a fragment's poses among spectators with the learned potential PET-MAD (105 atoms): 1,321 s on 16 vCPUs (Intel Xeon).", "r²SCAN+rVV10 single point on a slab in our DFT code, with a search for lower electronic states, 3 runs (99 to 105 atoms): 145 to 276 s each on 16 vCPUs (AMD EPYC, Intel Xeon).", "optB88-vdW single point on a slab in our DFT code, with a search for lower electronic states, 3 runs (99 to 105 atoms): 50 to 399 s each on 16 vCPUs (AMD EPYC, Intel Xeon).", "RPBE single point on a slab in our DFT code, with a search for lower electronic states, 3 runs (99 to 105 atoms): 34 to 53 s each on 16 vCPUs (AMD EPYC, Intel Xeon).", "rev-vdW-DF2 force constants of an adsorbate by finite differences in our DFT code (105 atoms): 499 s on 16 vCPUs (AMD EPYC)."]}